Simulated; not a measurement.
{"formula": "Na2CuPS4", "space_group": "I-4", "property": "spin–orbit splittings at the band edges", "method": {"name": "r²SCAN with spin–orbit coupling", "program": "dft", "known_error": "In our tests on 11 semiconductors with no atom heavier than tellurium, r²SCAN's split-off energies were typically 5% under the measured ones (in Carrier and Wei, arXiv:cond-mat/0403409), while its gaps are usually too narrow, and its spin splittings have had only one test against measurement (Sakano et al., arXiv:1205.3005)."}, "notes": ["The bands, and so the gap, were made self-consistent with spin–orbit coupling, with no atom moved.", "Coordinates of k are in the reciprocal axes of the conventional cell.", "The remaining notes are on the crystal's structure and ground state.", "r²SCAN puts Cu's and Ag's filled d levels too high, so such a compound's gap is typically 0.6 to 1.1 eV too narrow, and can close."], "structure": {"cell": {"a": 6.404, "c": 8.164}, "sites": [["Na", "2a", 0, 0, 0], ["Na", "2c", 0, 0.5, 0.25], ["Cu", "2b", 0, 0, 0.5], ["P", "2d", 0, 0.5, 0.75], ["S", "8g", 0.1626, 0.2834, 0.613]], "relaxed_in": "r²SCAN", "starting_structure": "a calculated one from the Alexandria database"}, "values": {"r²SCAN_gap_without_the_coupling_eV": 2.46, "r²SCAN_gap_with_the_coupling_eV": 2.45, "valence_top_at": "zone-boundary point k = (0.5, 0, 0.5)", "conduction_bottom_at": "near k = (0.04, 0.79, 0)", "valence_spin_splitting_meV": 0, "valence_spin_splitting_coefficient_α_eV_Å": "under 0.05", "conduction_spin_splitting_meV": 8}, "ground_state": {"method": "r²SCAN", "program": "dft", "energy_above_hull_meV_per_atom": 24, "magnetic_order": "none"}, "notes_on_the_results": {"notes": ["Without the coupling, neither edge is a threefold level that lies clear of the other bands, so no split-off energy is given.", "Spins at the valence edge: the band's two branches lie within 1 meV of each other. Near the zone-boundary point k = (0.5, 0, 0.5) they have no splitting that is linear in k, or one with a coefficient under 0.05 eV Å. The fit gives about 0.040, which is too small to be resolved here.", "Spins at the conduction edge: the band's two branches lie 7.8 meV apart. The edge is a valley away from the k-points at which time reversal makes them meet, so it has no linear coefficient."]}, "run_times": {"this_property": ["r²SCAN+SOC single point with band energies (8 atoms, 4×4×4 k-mesh, with a search for the band edges over many further k-points): 10 s on 16 vCPUs (Intel Xeon)."]}}